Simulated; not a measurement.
{"formula": "TaPtGe", "space_group": "Pnma", "property": "optical response and colour of a metal", "method": {"name": "r²SCAN", "program": "dft", "known_error": "In our tests on 21 metals, its reflectance near 633 nm missed the measured one by 4 percentage points in the median, but by 19 to 28 in copper, TiN and AuAl₂, and in an earlier test by 38 in VN."}, "notes": ["The spectrum is that of independent particles, without local fields or spin–orbit coupling. The free electrons' damping isn't calculated, but taken as 0.1 eV. The transitions between bands are smeared by 0.1 eV, and their lifetimes, which would smooth peaks and dips, are left out.", "A reflectance is a flat surface's at normal incidence, and the colour is that of its mirror reflection in daylight. They and ε are means over polarisations. The film is free-standing and has that mean ε, and the sunlight is AM1.5G. The sphere is far smaller than the wavelength, and a value for a range is a mean over photon energy.", "The lowest plasmon is taken as the first energy at which ε₁ rises through zero with an ε₂ under 2, or under 5 if that zero is sharp. The strongest peak of energy loss can lie far higher. Over 8 eV ε₁ often grazes zero, so the plasmon can be many eV wide, and another zero could have counted. Its energy hasn't been tested against measurement."], "structure": {"cell": {"a": 6.53, "b": 3.846, "c": 7.632}, "sites": [["Ta", "4c", 0.0232, 0.25, 0.1571], ["Pt", "4c", 0.1591, 0.25, 0.5731], ["Ge", "4c", 0.2755, 0.25, 0.8742]], "relaxed_in": "r²SCAN", "starting_structure": "a calculated one from the Alexandria database"}, "values": {"unscreened_plasma_energy_of_free_electrons_eV": 2.96, "least_unscreened_plasma_energy_over_polarisations_eV": 2.59, "polarisation_of_plasmon_and_onset": "along a", "lowest_plasmon_eV": 21.55, "interband_onset_eV": null, "reflectance_percent": {"450 nm": 46, "550 nm": 46, "633 nm": 48, "650 nm": 49}, "permittivity_at_633_nm": {"ε1": 5.9, "ε2": 18}, "interband_ε2": {"0.5 eV": 56, "0.75 eV": 28, "1 eV": 24, "1.25 eV": 21, "1.5 eV": 25, "2 eV": 17, "3 eV": 16, "5 eV": 12}, "colour_CIELAB": {"L*": 74, "a*": 0, "b*": 0, "C*": 0}, "sunlight_absorbed_by_an_opaque_piece_percent": 49, "daylight_through_a_10_nm_film_percent": 25, "width_of_hyperbolic_range_eV": 0.0, "absorption_of_a_small_sphere_in_water_um2_per_um3": {"400 to 700 nm": 12, "700 to 1350 nm": 4.9}, "mean_interband_ε2_from_800_to_2500_nm": 28}, "ground_state": {"method": "r²SCAN", "program": "dft", "energy_above_hull_meV_per_atom": 93, "magnetic_order": "none"}, "notes_on_the_results": {"notes": ["The free electrons' plasma energy is 2.96 eV (3.3 along a, 2.6 along b and 3.0 along c). The plasmon is given for light polarised along a, where the crystal conducts best. That polarisation's ε₁ first rises through zero at 0.79 eV, but with an ε₂ of 23 that is too damped to count as a plasmon. The lowest zero that is sharp, or has little loss, is the plasmon at 21.55 eV.", "For light polarised along a, the ε₂ of the transitions between bands is already over 1 at 0.3 eV, the lowest energy that is looked at, so no onset is given. A clear window, in which it stays under 1 just above the plasmon, is looked for only where the plasmon lies under 5 eV.", "At 633 nm, depending on the polarisation, it reflects 49% along a, 49% along b and 46% along c, a contrast of 3 points.", "The absorption of a small sphere of it in water has no strong, clear peak between 0.5 and 5 eV, but rises to 38 μm² per μm³ by 5 eV. The sphere's plasmon needs ε₁ near −3.5 and a small ε₂.", "From 5.94 eV to 6.56 eV, ε₁ is negative for one polarisation and positive for another, and that is the widest of several such stretches. But to count as hyperbolic it has to be larger in size than ε₂ in both, and no such range is 0.05 eV wide. Within that stretch it comes nearest at 6.34 eV, where ε is 0.19 + 10i along a, 0.50 + 11i along b and −0.50 + 10i along c."]}, "run_times": {"this_property": ["r²SCAN single point with independent-particle optics (12 atoms, 320 k-points, 160-point k-mesh for the optics, 190 bands, k·p interpolation between the k-points): 4.2 min on 4 vCPUs (Intel Xeon)."]}}